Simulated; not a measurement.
{"series": "CH3CC* → CH3C* + C*, on the clean faces of conductors", "what_changes": "the face", "about": "These values are gathered from the members' own records, and the series may have further members that aren't given here. A pair of members is compared in the methods that have both. The methods disagree on it if two put it in opposite orders, each by more than any stated margin, and it's otherwise too close to tell if one is within that margin. Signs are counted likewise. A percentage is null where the mean size is within the margin. Agreement between methods doesn't show that they're right.", "quantities": [{"quantity": "the reaction's energy, in eV", "methods_and_checks": ["Plane-wave PAW DFT. rev-vdW-DF2 made the structures and vibrations, from starts that learned potentials proposed, and r²SCAN+rVV10, optB88-vdW and RPBE are single points on those structures. optB88-vdW is close kin to rev-vdW-DF2, so their agreement shows little, and RPBE has no dispersion, so it binds large fragments too weakly. A star marks what is adsorbed. Each fragment is alone in its cell on a clean face, where a film that grows is crowded and rough. Energies are electronic, with no zero-point energy unless they say so. Against 9 binding energies of H, O and small molecules on Ru, Rh and Ir, derived from measurements, the mean absolute error was 0.33 eV (29% of the mean size) in rev-vdW-DF2, 0.49 (43%) in r²SCAN+rVV10, 0.33 (29%) in optB88-vdW and 0.29 (25%) in RPBE. In rev-vdW-DF2, all of them were too strong. RPBE's error is mostly that of NH₃ and two alkanes, which it binds too weakly or not at all. In rev-vdW-DF2, 7 differences between them of over 0.2 eV (0.61 on average) were 25% off, and 100% had the right sign. So rev-vdW-DF2 missed our pass mark (0.2 eV and 25%, with differences under 50% off and 85% right in sign). Trends between faces are barely tested. No measured case had a halogen, a precursor or a large ligand, or was on Mo or a compound."], "members": [{"member": "CsCl-type RuSi(110)", "rev-vdW-DF2": 0.54, "r²SCAN+rVV10": 0.52, "optB88-vdW": 0.51, "RPBE": 0.89}, {"member": "Ir(111)", "rev-vdW-DF2": -0.75, "r²SCAN+rVV10": -0.83, "optB88-vdW": -0.71, "RPBE": -0.67}, {"member": "Mo₃Si(110)", "rev-vdW-DF2": 0.89, "r²SCAN+rVV10": 0.98, "optB88-vdW": 0.91, "RPBE": 0.94}, {"member": "Rh(111)", "rev-vdW-DF2": -0.58, "r²SCAN+rVV10": -0.7, "optB88-vdW": -0.57, "RPBE": -0.54}, {"member": "Ru(0001)", "rev-vdW-DF2": -0.33, "r²SCAN+rVV10": -0.43, "optB88-vdW": -0.35, "RPBE": -0.28}, {"member": "Ru(10-11)", "rev-vdW-DF2": -0.88, "r²SCAN+rVV10": -1.04, "optB88-vdW": -0.75, "RPBE": -0.71}, {"member": "γ-TiAl(110)", "rev-vdW-DF2": 0.1, "r²SCAN+rVV10": 0.01, "optB88-vdW": 0.05, "RPBE": 0.2}], "agreement": {"margin": 0.05, "all methods but RPBE": {"on_each_member's_sign": {"agree": 6, "disagree": 0, "too_close_to_tell": 1}, "on_each_pair's_order": {"agree": 20, "disagree": 0, "too_close_to_tell": 1}}, "all methods": {"on_each_member's_sign": {"agree": 6, "disagree": 0, "too_close_to_tell": 1}, "on_each_pair's_order": {"agree": 19, "disagree": 0, "too_close_to_tell": 2}}, "r²SCAN+rVV10 against rev-vdW-DF2": {"on_each_member's_sign": {"agree": 6, "disagree": 0, "too_close_to_tell": 1}, "on_each_pair's_order": {"agree": 21, "disagree": 0}, "mean_difference": -0.0686, "mean_absolute_difference_as_percent_of_the_mean_size": 16.2, "mean_absolute_difference_in_changes_between_members_as_percent_of_their_mean_size": 11.3}, "optB88-vdW against rev-vdW-DF2": {"on_each_member's_sign": {"agree": 6, "disagree": 0, "too_close_to_tell": 1}, "on_each_pair's_order": {"agree": 20, "disagree": 0, "too_close_to_tell": 1}, "mean_difference": 0.0143, "mean_absolute_difference_as_percent_of_the_mean_size": 7.4, "mean_absolute_difference_in_changes_between_members_as_percent_of_their_mean_size": 8.4}, "RPBE against rev-vdW-DF2": {"on_each_member's_sign": {"agree": 7, "disagree": 0}, "on_each_pair's_order": {"agree": 19, "disagree": 0, "too_close_to_tell": 2}, "mean_difference": 0.12, "mean_absolute_difference_as_percent_of_the_mean_size": 20.6, "mean_absolute_difference_in_changes_between_members_as_percent_of_their_mean_size": 14.2}}}, {"quantity": "the barrier, as the rise from the reactants to the highest of them, the top and the products, in eV", "methods_and_checks": ["Plane-wave PAW DFT. rev-vdW-DF2 made the structures and vibrations, from starts that learned potentials proposed, and r²SCAN+rVV10, optB88-vdW and RPBE are single points on those structures. optB88-vdW is close kin to rev-vdW-DF2, so their agreement shows little, and RPBE has no dispersion, so it binds large fragments too weakly. A star marks what is adsorbed. Each fragment is alone in its cell on a clean face, where a film that grows is crowded and rough. Energies are electronic, with no zero-point energy unless they say so. Against 15 barriers of small molecules on Ru, Rh, Ir and NiAl, derived from measurements (three are those of functionals that match molecular beams, one of them RPBE), the mean absolute error was 0.41 eV (46% of the mean size) in rev-vdW-DF2, 0.50 (55%) in r²SCAN+rVV10, 0.35 (39%) in optB88-vdW and 0.16 (18%) in RPBE. On average rev-vdW-DF2 put the 7 from the gas 0.56 eV (77%) too low, the 5 splittings on the surface 0.29 eV (31%) too low and the 3 recombinations 0.28 eV (22%) too high. In rev-vdW-DF2, 29 differences between them of over 0.2 eV (0.87 on average) were 58% off, and 86% had the right sign. So rev-vdW-DF2 missed our pass mark (0.2 eV and 25%, with differences under 50% off and 85% right in sign). RPBE met it. Trends between faces are barely tested. No measured case had a halogen, a precursor or a large ligand, or was on Mo or a silicide."], "members": [{"member": "CsCl-type RuSi(110)", "rev-vdW-DF2": 1.56, "r²SCAN+rVV10": 1.59, "optB88-vdW": 1.59, "RPBE": 1.84}, {"member": "Ir(111)", "note": "On a rigid slab the saddle has no imaginary mode, so its lowest one is left out of the rates. ", "rev-vdW-DF2": 0.71, "r²SCAN+rVV10": 0.73, "optB88-vdW": 0.77, "RPBE": 0.77}, {"member": "Mo₃Si(110)", "rev-vdW-DF2": 1.57, "r²SCAN+rVV10": 1.68, "optB88-vdW": 1.58, "RPBE": 1.58}, {"member": "Rh(111)", "note": "The C–C distance is already 2.21 Å in the minimum before this saddle, which is past what counts as a bond.", "rev-vdW-DF2": 0.71, "r²SCAN+rVV10": 0.67, "optB88-vdW": 0.7, "RPBE": 0.72}, {"member": "Ru(0001)", "rev-vdW-DF2": 0.95, "r²SCAN+rVV10": 0.98, "optB88-vdW": 0.95, "RPBE": 0.96}, {"member": "Ru(10-11)", "rev-vdW-DF2": 0.58, "r²SCAN+rVV10": 0.55, "optB88-vdW": 0.69, "RPBE": 0.67}, {"member": "γ-TiAl(110)", "rev-vdW-DF2": 1.2, "r²SCAN+rVV10": 1.28, "optB88-vdW": 1.16, "RPBE": 1.3}], "agreement": {"margin": 0.05, "all methods but RPBE": {"on_each_member's_sign": {"agree": 7, "disagree": 0}, "on_each_pair's_order": {"agree": 18, "disagree": 0, "too_close_to_tell": 3}}, "all methods": {"on_each_member's_sign": {"agree": 7, "disagree": 0}, "on_each_pair's_order": {"agree": 18, "disagree": 1, "too_close_to_tell": 2}}, "r²SCAN+rVV10 against rev-vdW-DF2": {"on_each_member's_sign": {"agree": 7, "disagree": 0}, "on_each_pair's_order": {"agree": 19, "disagree": 0, "too_close_to_tell": 2}, "mean_difference": 0.0286, "mean_absolute_difference_as_percent_of_the_mean_size": 4.7, "mean_absolute_difference_in_changes_between_members_as_percent_of_their_mean_size": 13.2}, "optB88-vdW against rev-vdW-DF2": {"on_each_member's_sign": {"agree": 7, "disagree": 0}, "on_each_pair's_order": {"agree": 18, "disagree": 0, "too_close_to_tell": 3}, "mean_difference": 0.0229, "mean_absolute_difference_as_percent_of_the_mean_size": 3.6, "mean_absolute_difference_in_changes_between_members_as_percent_of_their_mean_size": 12.0}, "RPBE against rev-vdW-DF2": {"on_each_member's_sign": {"agree": 7, "disagree": 0}, "on_each_pair's_order": {"agree": 18, "disagree": 0, "too_close_to_tell": 3}, "mean_difference": 0.08, "mean_absolute_difference_as_percent_of_the_mean_size": 7.7, "mean_absolute_difference_in_changes_between_members_as_percent_of_their_mean_size": 20.7}}}]}